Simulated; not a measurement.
{"formula": "Mn3O2F6", "space_group": "Pc", "property": "plasma frequency and Fermi velocity", "method": {"name": "r²SCAN+U (U = 1.7 eV on Mn)", "program": "The DFT code and BoltzTraP2 26.3.1", "known_error": "In our tests on 28 metals, its plasma frequencies missed the measured ones by 13% in the median and were mostly too high, most of all in the magnets Fe and FeSn, at 1.7 and 2.6 times the measured."}, "notes": ["These figures depend on the U, and this method can leave a real Mott insulator metallic.", "These are the figures of the magnetic order that is given, and can change much with that order.", "The remaining notes are on the crystal's structure and ground state.", "r²SCAN+U can choose the wrong magnetic order, or give one to a crystal that really has none.", "With a U, an order of the d orbitals can distort a crystal far more than it really does."], "caution": "Some of these results are doubtful; see the notes after them.", "values": {"plasma_frequency_eV": null, "rms_fermi_velocity_1e5_m_per_s": null, "resistivity_times_mean_free_path_1e-16_ohm_m2": null, "spin_polarisation_of_current_percent": null}, "structure": {"cell": {"a": 5.407, "b": 4.7, "c": 9.869, "beta": 95.06}, "sites": [["Mn", "2a", 0, 0.2232, 0], ["Mn", "2a", 0.227, 0.2334, 0.7448], ["Mn", "2a", 0.4786, 0.2733, 0.4905], ["O", "2a", 0.2098, 0.0679, 0.5664], ["O", "2a", 0.2505, 0.4081, 0.9173], ["F", "2a", 0.0424, 0.4159, 0.1604], ["F", "2a", 0.4394, 0.0976, 0.3254], ["F", "2a", 0.5147, 0.4213, 0.6652], ["F", "2a", 0.73, 0.0267, 0.0593], ["F", "2a", 0.7641, 0.4907, 0.437], ["F", "2a", 0.9481, 0.0529, 0.829]], "relaxed_in": "r²SCAN+U (U = 1.7 eV on Mn)", "starting_structure": "a calculated one from the Materials Project"}, "ground_state": {"method": "r²SCAN+U", "program": "dft", "energy_above_hull_meV_per_atom": 63, "magnetic_order": "ferromagnetic", "kind_of_order_is_decided_in_this_method": false}, "notes_on_the_results": {"notes": ["BoltzTraP2 interpolated the bands from 638 irreducible k-points. The sums over the Fermi surface are at 300 K, without spin–orbit coupling. The plasma frequency is Drude's, unscreened. All electrons are taken to have one mean free path λ, which isn't calculated. Correlations that make electrons heavier are left out. The figures below failed a check, so they are only a guide, and aren't given as values.", "The plasma frequency is 0.20 eV along a, 0.18 along b and 0.16 normal to the ab plane, with a root mean square of 0.18. The root-mean-square velocity is 1.12 × 10⁵ m/s.", "The resistivity times λ is 1600 × 10⁻¹⁶ Ω m² along a, 2000 along b and 2000 normal to the ab plane, with a harmonic mean of 1800. A product of over 999 isn't given as a value, since it is only rough, and the k-mesh's noise can make it far too low.", "The mean plasma frequency is 0.18 eV for the majority spin and 0.00 eV for the minority spin, which add in squares. In these sums the two spins have 0.01 and 0.00 states per eV and atom. With one relaxation time, the current's spin polarisation is 100%, in favour of the majority spin.", "With under 0.02 states per eV and atom at the Fermi level the sums are unsure, since the k-meshes may miss or misjudge such small pockets of carriers. The valence and conduction bands overlap by next to nothing, if at all, so the number of carriers depends strongly on the temperature.", "A plasma frequency under 0.2 eV may be mostly the k-mesh's noise.", "The remaining notes are on the crystal's structure and ground state.", "The crystal's relaxation began in space group P2_1/c with 22 atoms in the primitive cell, and didn't keep that symmetry.", "The gap depends on the magnetic order: on the k-points of the final runs in r²SCAN+U, an order with opposed spins at +5.8 meV per Mn has a gap of about 0.7 eV, where the given order has none.", "The crystal comes out as a metal with its U, which suits insulators: a U favours moments, and an order of charges or orbitals that would open a gap can be missed."]}, "run_times": {"this_property": ["r²SCAN+U single point with band energies, 6 runs (22 atoms, 360 k-points, spin-polarised): from 2.2 min (bands at 95 k-points) to 4.0 min (bands at 320 k-points) on 16 vCPUs (Intel Xeon), summing to 20 min.", "BoltzTraP2, band interpolation and Boltzmann transport, 3 runs (22 atoms, 4 bands): from 2 s (95 irreducible k-points) to 3 s (638 irreducible k-points) on 4 vCPUs, summing to 7 s.", "Together these used 5.3 vCPU-hours."]}}